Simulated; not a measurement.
{"what": "Modifying a surface, as before an etch: added HCl, on amorphous HfO₂ with 6.7 OH per nm²", "coverage": "4 HCl molecules in the cell, which is 3.3 per nm²", "series": "The coverage changes, through 1, 2, 4, 6 and 8 in the cell.", "method": "Plane-wave PAW DFT in our DFT code, with a smooth cutoff centred on 570 eV, a Γ-centred 2×2 mesh, a dipole correction, and Gaussian smearing of 0.02 eV, extrapolated to zero. Slabs and gases were relaxed in r²SCAN+rVV10. RPBE, rev-vdW-DF2 and HSE06 are single points on the r²SCAN+rVV10 structures and lattice, and of those only rev-vdW-DF2 has dispersion. The cell keeps the untreated lattice, so a modified layer can be strained. Energies have no zero-point, thermal or spin–orbit terms, and none is a barrier. Each slab's energy had a search for lower electronic states, spin-polarised ones included (a lighter one in HSE06). Each gas is the lowest of a few shapes, in each functional's own lowest spin, which needn't be the measured ground state.", "starting_surface": "Hf₂₈H₁₄O₆₃, over 119.5 Å². The slab was cut from a glass that the learned potential PET-MAD-S 1.6 quenched from the melt, and that r²SCAN+rVV10 relaxed to zero stress. Its lower part is held, and carries three split water molecules. That potential placed the water, and annealed the slab, and r²SCAN+rVV10 then chose among several forms. This is one patch of 1.2 nm² of one glass, whose sites differ from each other and from other patches'.", "search": "Basin hopping with short anneals, on the learned potentials PET-MAD-XS and PET-MAD-S (1.6), which have no spin, tried 6,428 structures, with the added atoms on the surface, in its bonds and beneath it. From the lowest, 200 more were tried on another learned potential. The lowest structures at a neighbouring coverage (after a further search) and with other added elements were also tried here, first on a learned potential. The surface's own atoms could move, but none was added or lost. A structure didn't count if a molecule had come off (but for a hydride that hydrogen bonds hold), if two like added atoms had bonded, if one lay among the held atoms, or if it stood over 6 Å above the starting top. DFT calculated 20 of them and relaxed 15, with PET-MAD-S choosing the optimiser's steps. The lowest in this cell needn't be the real surface's form, nor one that it can reach.", "known_errors": "This surface's values haven't been checked against measurements. On elemental metals, r²SCAN+rVV10 overbound 14 measured adatoms by a mean 12% of their bonds (0.41 eV), and RPBE erred by 5%. Against nine measured enthalpies of reactions among main-group gases, the bare electronic energies were off by a mean 2% (0.16 eV) in r²SCAN+rVV10, 8% in RPBE, 5% in rev-vdW-DF2 and 2% in HSE06. Against four of tungsten's fluorides, which also lack spin–orbit coupling, r²SCAN+rVV10 overbound by a mean 7% (0.9 eV). Removal energies haven't been checked against measurements, and aren't etch rates. They can jump by several eV between coverages, with how well the hole heals. Of about 1,600 whose remaining atoms another calculation also reached, a fifth were over 10% lower with the rest in its lowest known form. RPBE's removal energies can be far below the others'. In one test each on Si, TiN and HfO₂, relaxing the slabs in RPBE at its own volume raised them by 1, 5 and 19% (up to 0.65 eV), which closed under a fifth of that difference. A second search, twice as hard and from another seed, ended over 0.05 eV a cell above or below the first in 3 of 78 plain overlayers, and in 33 of 76 rebuilt layers. Those 33 differed by a median 3% of the mean reaction energy (0.04 eV), and four by over 10%. On the same structures and one k-point, VASP differed from our DFT code by a mean 0.7% in both 173 reaction energies (0.01 eV) and 100 removal energies (0.03 eV). Lower structures can still have been missed. A rebuilt layer's shift of levels depends on the structure that its search ended in, which all the methods share. In 76 such layers a second search moved it by a mean 22% (0.24 eV) in r²SCAN+rVV10, and by up to 2 eV, with a change of sign. It moved 78 plain overlayers' shifts by a mean 4%, and seven of those by 0.05 to 0.5 eV.", "lowest_structure_in_r²SCAN+rVV10": "Back bonds broken in the cell: 2 (2 of them to the starting surface's bridging OH, NHₓ or F). Added atoms that lie beneath a neighbour, other than H on N, O or a halogen: 0. Still whole: 0 of the 4 HCl. New bonds among the surface's own atoms: 2 Hf–O. Formed, and still on the surface: 3 H₂O (3 bonded to an atom of the surface).", "reaction_energies_eV (negative is downhill)": [{"reaction": "HCl(g) → HCl(surface, split or whole)", "mean_from_the_starting_surface": {"r²SCAN+rVV10": -1.49, "RPBE": -0.69, "rev-vdW-DF2": -1.29, "HSE06": -1.12}, "methods_on_its_sign": "they agree", "mean_from_2_to_4_in_the_cell": {"r²SCAN+rVV10": -1.3, "RPBE": -0.25, "rev-vdW-DF2": -1.08, "HSE06": -0.82}}], "taking_off_an_atom": {"about": "The energy to take one atom of the surface into the gas, alone or with ligands from within 5 Å. PET-MAD-S ranked up to 12 unlike atoms that have enough within that reach, mostly with only their own and the nearest others, and DFT relaxed what the easiest of those left behind. That had no further search, so each value is an upper bound on its reaction's energy in this cell. A lone atom was taken from a modified site. Bonds and moves are net changes, since a like atom can drop into the hole. Only these products were tried.", "from_this_surface": [{"leaves_as": "H₂O(g)", "its_unpaired_electrons_in_r²SCAN+rVV10": 0, "energy_eV": {"r²SCAN+rVV10": 1.04, "RPBE": 0.17, "rev-vdW-DF2": 0.88, "HSE06": 0.58}, "methods_on_the_sign": "they agree", "bonds_cut": {"Hf–O": 1}, "its_ligands": "It had 2 of its 2 ligands already.", "atoms_tried": 12, "largest_move_of_the_rest_Å": 0.73}]}, "the_modified_layer": {"about": "All in r²SCAN+rVV10, as means over each group. For the surface's own atoms, two numbers are the values before and after the modification. Bonds are judged by distance. A back bond joins two of the starting surface's atoms, other than H and terminal groups, and counts as broken once it's 25% longer or another atom has gone into it. ICOHP (more negative for a stronger covalent bond, and not a bond energy) and the bond order ICOBI come from our DFT code's own, still provisional projection, and compare only between bonds of the same elements. Bader's charges are left out where their basins are in doubt. Löwdin's depend on the projection, and show only trends.", "added_atoms": [{"atoms": "3 Cl, bonded to 1 Hf", "height_over_those_Å": 2.24, "Bader_charge_e": -0.73, "Löwdin_charge_e": -0.46, "Cl–Hf": {"length_Å": 2.551, "range_Å": [2.5, 2.58], "ICOHP_eV": -3.84, "ICOBI": 0.59}}, {"atoms": "1 Cl, bonded to 2 Hf", "height_over_those_Å": 1.9, "Bader_charge_e": -0.74, "Löwdin_charge_e": -0.41, "Cl–Hf": {"length_Å": 2.699, "ICOHP_eV": -2.68, "ICOBI": 0.4}}, {"atoms": "4 H, bonded to 1 O", "height_over_those_Å": 0.04, "Bader_charge_e": 0.63, "Löwdin_charge_e": 0.4, "H–O": {"length_Å": 0.982, "ICOHP_eV": -8.94, "ICOBI": 0.71}}], "lowest_and_highest_added_atom_over_the_starting_top_Å": [-3.86, 0.35], "mean_distance_to_the_nearest_like_added_atom_Å": {"Cl": 5.07, "H": 3.5}, "the_surface's_atoms": [{"atoms": "5 Hf, bonded to 1 Cl of the added atoms", "rise_Å": 0.05, "Bader_charge_e": [2.72, 2.71], "change_of_Löwdin_charge_e": -0.07, "back_bonds_an_atom": {"before": 6.0, "kept": 5.6, "broken": 0.4}, "kept_back_bonds": {"to": "O", "length_Å": [2.138, 2.152], "ICOHP_eV": [-4.57, -4.46], "ICOBI": [0.563, 0.549]}}, {"atoms": "3 O, bonded to 1 H of the added atoms", "rise_Å": -0.46, "Bader_charge_e": [-1.27, -1.25], "change_of_Löwdin_charge_e": 0.1, "back_bonds_an_atom": {"before": 0.7, "kept": 0.3, "broken": 0.3}, "kept_back_bonds": {"to": "Hf", "length_Å": [2.156, 2.412], "ICOHP_eV": [-4.34, -2.43], "ICOBI": [0.519, 0.276]}}, {"atoms": "1 lifted O, bonded to 1 H of the added atoms", "rise_Å": 1.63, "Bader_charge_e": [-1.34, -1.31], "change_of_Löwdin_charge_e": 0.04, "back_bonds_an_atom": {"before": 3.0, "kept": 3.0}, "kept_back_bonds": {"to": "Hf", "length_Å": [2.16, 2.258], "ICOHP_eV": [-4.53, -3.25], "ICOBI": [0.559, 0.377]}}], "broken_back_bonds_in_the_cell": 2}, "levels_eV": {"about": "The edges are the highest filled and lowest empty levels on the mesh, from the vacuum over the top face. The whole slab's are often states of its untreated back. They are a thin slab's, which may be surface states, and aren't the bulk's ionisation energy or electron affinity.", "edges": {"r²SCAN+rVV10": {"before": {"whole_slab": [-5.67, -1.39]}, "after": {"whole_slab": [-6.71, -2.31]}}, "HSE06": {"before": {"whole_slab": [-6.37, -1.06]}, "after": {"whole_slab": [-7.4, -1.88]}}}, "rise_of_the_vacuum_level_over_the_held_atoms'_potential": {"r²SCAN+rVV10": 0.86, "RPBE": 0.87, "rev-vdW-DF2": 0.83, "HSE06": 0.86}}, "other_structures": {"others_that_r²SCAN+rVV10_relaxed_to_within_0.01_to_0.2_eV_a_cell": 7, "some_with_other_sites_or_bonds (which needn't be the next lowest)": [{"r²SCAN+rVV10_energy_above_this_one_eV_a_cell": 1.17, "added_atoms": "4 Cl bonded to 1 Hf; 4 H bonded to 1 O. Broken bonds of the surface's own: 0."}]}, "structure": {"about": "Relaxed in r²SCAN+rVV10, in Cartesian Å, and without its 46 deepest atoms.", "cell": [[11.045, 0.0, 0.0], [-0.301, 10.819, 0.0], [0.0, 0.0, 32.0]], "added": ["Cl 3.01 4.58 15.35", "H 6.21 6.52 14.41", "Cl 7.63 7.61 13.80", "H 2.63 2.68 13.75", "Cl 8.61 1.58 13.42", "Cl 2.95 10.56 13.20", "H 10.69 2.13 13.09", "H 4.70 8.02 11.14"], "others": ["H 5.18 5.90 15.52", "O 5.45 5.88 14.60", "H 2.97 7.33 13.95", "H 6.15 10.59 13.48", "H 0.20 3.53 13.44", "H 6.43 3.24 13.34", "O 5.47 3.12 13.32", "O 3.02 6.76 13.18", "Hf 4.19 4.85 13.16", "O 0.45 2.69 13.03", "O 3.07 2.95 12.93", "H 0.86 8.88 12.88", "O 5.95 10.71 12.55", "O 5.85 5.45 12.01", "H 5.58 9.02 11.99", "O 0.91 8.55 11.97", "Hf 4.78 1.62 11.95", "O 0.78 5.03 11.83", "O 5.51 8.09 11.68", "O 9.45 6.83 11.53", "Hf 7.39 6.75 11.39", "Hf 1.98 6.67 11.38", "O 3.25 5.11 11.36", "O 9.64 10.52 11.32", "Hf 7.93 0.28 11.28", "Hf 1.85 3.24 11.15", "H 5.71 4.99 11.12", "O 6.46 1.96 10.99", "O 1.61 1.15 10.99", "O 7.96 8.77 10.84", "O 8.26 4.73 10.83", "Hf 10.05 8.59 10.66", "Hf 2.28 10.14 10.63", "O 3.83 2.75 10.61", "Hf 10.22 5.14 10.59", "O 4.42 0.14 10.56", "O 3.01 8.09 10.29", "O 8.83 1.75 10.19", "O -0.06 3.13 10.18", "Hf 10.76 1.05 9.95", "O 0.41 6.89 9.95", "O 0.45 9.84 9.72", "O 5.78 4.38 9.62", "Hf 7.45 3.20 9.61", "O 6.69 10.48 9.58", "O 6.81 6.88 9.46", "O 2.04 4.08 9.20", "Hf 4.02 3.93 8.82", "Hf 7.35 8.73 8.76", "O 9.39 8.11 8.75", "Hf 5.24 0.34 8.67", "O 10.28 5.06 8.61", "O 2.78 10.18 8.57", "O 4.17 6.15 8.38", "O 1.01 1.49 8.33", "O 9.99 0.16 8.23", "O 6.85 1.81 8.20", "Hf 3.39 7.98 8.18", "O 5.19 9.05 8.17"]}, "beyond_DFT": {"method": "The RPA is exact exchange and the random-phase approximation's correlation on PBEsol's orbitals, in our DFT code, as single points without spin on the r²SCAN+rVV10 structures, and rSE adds renormalised single excitations. The slabs have one shifted k-point, or 2×2 where that needed a large correction, and 10 Å or more of vacuum, and the response a cutoff of 200 eV, with our DFT code's own corrections for the mesh and that cutoff. A 2×2 mesh moved three such energies by at most 2%, and six with large corrections by 1 to 22% (about 0.02 eV at most). 400 eV moved three on Si(100) by about 1%. These values haven't been checked against measurements.", "k_mesh": "1×1", "reaction": "HCl(g) → HCl(surface, split or whole)", "mean_from_the_starting_surface_eV": {"RPA": -1.26, "RPA+rSE": -1.37}, "doubts": ["rSE may overbind on a metal with an empty d shell: against 13 measured adsorptions on TiO₂ it did so by a mean 29% (0.23 eV), where the plain RPA erred by 8%."]}, "run_times": ["r²SCAN+rVV10 relaxation of the starting surface in our DFT code, with other functionals' single points (105 atoms): 673 s on 16 vCPUs (AMD EPYC).", "r²SCAN+rVV10 relaxations of a gas in our DFT code, with other functionals' single points, 2 runs (2 to 3 atoms): 291 to 800 s each on 8 vCPUs (AMD EPYC).", "relaxations with the treatment undone, on the learned potential PET-MAD-S (1.6): 43 s on 16 vCPUs (AMD EPYC 9755).", "HSE06 single points in our DFT code, from r²SCAN+rVV10's states, 2 runs (105 to 113 atoms): 58 to 91 s each on one H200.", "basin hopping on the learned potentials PET-MAD-XS and PET-MAD-S (1.6), 3 runs (113 atoms): 2,004 to 3,199 s each on 16 vCPUs (AMD EPYC, Intel Xeon).", "random changes to structures, with no calculation: 10 s on 4 vCPUs (AMD EPYC).", "relaxations with a learned potential, and not DFT, 3 runs (113 atoms): 2 to 23 s each on one shared H100.", "r²SCAN+rVV10 relaxations of a coverage's candidates in our DFT code, with other functionals' single points (113 atoms): 4,844 s on 16 vCPUs (AMD EPYC).", "r²SCAN+rVV10 relaxations of the surfaces that products leave behind, in our DFT code, with other functionals' single points (110 atoms): 3,225 s on 16 vCPUs (AMD EPYC).", "the RPA on PBEsol's orbitals, in our DFT code, 2 runs (105 to 113 atoms): 60 to 66 s each on one H200.", "the RPA on PBEsol's orbitals, in our DFT code (2 atoms): 12 s on one H100."]}